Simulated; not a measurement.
{"material": "Au(001) on W₂B(101) (CuAl₂ structure)", "family": "metal films on borides", "design": {"metal": "Au(001)", "substrate": "W2B(101)"}, "interface": "Au(001) on W₂B(101) (CuAl₂ structure)", "metal_structure": "fcc", "model": "A clean film on a clean face, at 0 K. It is strained to a common cell with at least six of its atoms to a layer, and never to a smaller one or a multiple of that, even where the two lattices match, so it usually meets the face at many different sites. The work of adhesion is the work to part them, or twice the metal's surface energy if that is less. The contact angle follows from it by the Young–Dupré equation.", "method": "r²SCAN+rVV10 with PAW at 450 eV, in the DFT code. The learned potential PET-MAD searched for the face's reconstruction and the film's placing, and DFT relaxed the lowest that it found, with the ceramic's lower half held and the film's outer layers rigid. There is no dipole correction. Each material's crystal and surface energy, and an insulator's band edges, were calculated once beforehand, and aren't among this design's timed runs.", "check_against_measurements": {"summary": "The work of adhesion was compared with published wetting, mostly read at second hand (Samsonov 1973, Passerone 2006 and 2007, and others). Nearly all is of liquid drops, whose works were divided by 0.78, the median ratio of the liquids' measured tensions to the calculated surface energies. On 18 pairs, changes were 1.21 J/m² off, against 1.36 for predicting none. All 18 were calculated to wet fully, though 13 were measured at over 90°, perhaps on oxidised faces. Each value is then twice the metal's surface energy, whatever the substrate. With one disputed pair, Cu on TiB₂, the method is no better than predicting no change. The height is unchecked. Those pairs are all on TiB₂, ZrB₂ and HfB₂, so the other borides are unchecked, as are films of Sb, Bi and compounds.", "properties": {"work of adhesion": {"bar": "missed, with an error in a change of 1.21 J/m² where at most 0.45 was allowed, and 55% of signs right where 80% were needed", "least_change_taken_as_resolved": "1.3 J/m²"}}}, "work_of_adhesion_J_per_m2": 2.79, "work_to_part_J_per_m2": 3.54, "work_to_part_before_sides_relax_J_per_m2": 3.92, "work_to_part_by_PET_MAD_J_per_m2": 2.82, "contact_angle_degrees": 0, "metal_surface_energy_J_per_m2": 1.39, "ceramic_surface_energy_mean_of_both_faces_J_per_m2": 3.9, "first_layer_above_highest_ceramic_atom_angstrom": 1.96, "first_layer_to_nearest_ceramic_atom": {"Au–W": {"least_angstrom": 2.64, "mean_angstrom": 2.74}, "Au–B": {"least_angstrom": 2.38, "mean_angstrom": 2.98}}, "in_the_top_angstrom_of_a_cell_of_the_bare_face": "2 W and 1 B", "area_angstrom2": 81.1, "film_principal_strains": [0.0078, -0.0427], "angle_as_laid_between_film_shortest_in_plane_bond_and_face_shortest_repeat_degrees": 37.2, "k_mesh": [5, 2, 1], "crystals": ["W₂B is indexed in I4/mcm, with a = 5.551 Å, c = 4.748 Å, as DFT relaxed it. It started from the Crystallography Open Database's entry 1511333, which PET-MAD relaxed first."], "structure_relaxed_by_PET_MAD": {"cell_angstrom": [[3.358, 4.42, 0.0], [-11.632, 8.839, 0.0], [0.0, 0.0, 28.827]], "elements": ["W", "W", "W", "W", "B", "B", "B", "B", "W", "W", "W", "W", "W", "W", "W", "W", "B", "B", "B", "B", "W", "W", "W", "W", "W", "W", "W", "W", "B", "B", "B", "B", "W", "W", "W", "W", "W", "W", "W", "W", "B", "B", "B", "B", "W", "W", "W", "W", "W", "W", "W", "W", "B", "B", "B", "B", "W", "W", "W", "W", "W", "W", "W", "W", "B", "B", "B", "B", "W", "W", "W", "W", "Au", "Au", "Au", "Au", "Au", "Au", "Au", "Au", "Au", "Au", "Au", "Au", "Au", "Au", "Au", "Au", "Au", "Au", "Au", "Au", "Au", "Au", "Au", "Au", "Au", "Au", "Au", "Au", "Au", "Au", "Au", "Au", "Au", "Au", "Au", "Au", "Au", "Au", "Au", "Au"], "positions_angstrom": [[-3.309, 8.253, 5.5], [-7.897, 8.253, 5.5], [2.507, 3.834, 5.5], [-2.08, 3.834, 5.5], [-5.526, 7.701, 5.567], [-10.113, 7.701, 5.567], [0.29, 3.282, 5.567], [-4.297, 3.282, 5.567], [-4.447, 5.588, 5.92], [-5.675, 10.007, 5.92], [-10.263, 10.007, 5.92], [0.141, 5.588, 5.92], [-2.14, 6.293, 7.037], [-6.728, 6.293, 7.037], [-7.956, 10.713, 7.037], [-0.912, 1.873, 7.037], [-6.781, 8.662, 7.468], [-11.368, 8.662, 7.468], [-0.965, 4.243, 7.468], [-5.552, 4.243, 7.468], [-4.476, 8.066, 7.722], [-9.063, 8.066, 7.722], [1.34, 3.646, 7.722], [-3.247, 3.646, 7.722], [-4.463, 5.702, 8.917], [-5.691, 10.122, 8.917], [-10.279, 10.122, 8.917], [0.125, 5.702, 8.917], [-2.171, 5.136, 9.205], [-6.758, 5.136, 9.205], [-7.987, 9.555, 9.205], [-0.942, 0.716, 9.205], [-2.247, 7.495, 9.494], [-6.834, 7.495, 9.494], [-8.063, 11.915, 9.494], [-1.018, 3.076, 9.494], [-4.546, 8.101, 10.74], [-9.131, 8.101, 10.744], [1.27, 3.686, 10.762], [-3.319, 3.682, 10.742], [-3.349, 6.019, 10.967], [-7.938, 6.022, 10.971], [-9.168, 10.438, 10.985], [-2.126, 1.599, 10.998], [-5.662, 5.495, 11.319], [-6.887, 9.913, 11.321], [0.156, 1.073, 11.334], [-1.07, 5.482, 11.336], [-2.369, 7.54, 12.507], [-6.938, 7.544, 12.503], [-8.162, 11.96, 12.505], [-1.132, 3.114, 12.539], [-4.693, 7.026, 12.909], [-5.918, 11.442, 12.919], [1.116, 2.599, 12.921], [-0.118, 7.011, 12.89], [-3.459, 4.97, 13.129], [-4.662, 9.386, 13.129], [-9.25, 9.371, 13.167], [1.156, 4.965, 13.193], [-5.742, 5.544, 14.412], [-6.954, 9.96, 14.422], [0.121, 1.102, 14.463], [-1.184, 5.547, 14.417], [-5.697, 7.846, 14.404], [-6.924, 12.242, 14.446], [0.092, 3.371, 14.444], [-1.17, 7.863, 14.416], [-3.455, 7.422, 14.874], [-7.973, 7.286, 14.873], [-9.212, 11.721, 14.839], [-2.294, 3.099, 14.848], [-12.825, 16.129, 16.754], [-10.57, 13.986, 16.162], [-8.298, 12.887, 17.136], [-6.144, 11.108, 17.026], [-15.408, 18.277, 16.793], [-11.422, 18.537, 16.604], [-9.213, 16.711, 17.137], [-6.85, 15.166, 17.113], [-4.579, 13.477, 16.938], [-13.828, 20.536, 16.76], [-13.366, 18.442, 19.003], [-11.198, 16.646, 19.076], [-8.792, 14.891, 19.218], [-6.364, 13.101, 19.204], [-4.016, 11.347, 19.063], [-15.027, 16.211, 18.853], [-12.838, 14.436, 19.09], [-10.508, 12.761, 19.134], [-8.072, 10.897, 19.192], [-5.668, 9.103, 19.101], [-13.068, 16.443, 21.277], [-10.741, 14.675, 21.277], [-8.415, 12.908, 21.277], [-6.089, 11.14, 21.277], [-15.394, 18.211, 21.277], [-11.389, 18.653, 21.277], [-9.062, 16.885, 21.277], [-6.736, 15.117, 21.277], [-4.409, 13.35, 21.277], [-13.715, 20.421, 21.277], [-13.392, 18.432, 23.327], [-11.065, 16.664, 23.327], [-8.739, 14.896, 23.327], [-6.412, 13.129, 23.327], [-4.086, 11.361, 23.327], [-15.071, 16.222, 23.327], [-12.744, 14.454, 23.327], [-10.418, 12.687, 23.327], [-8.091, 10.919, 23.327], [-5.765, 9.151, 23.327]]}, "structure_relaxed_by_DFT": {"cell_angstrom": [[3.358, 4.42, 0.0], [-11.632, 8.839, 0.0], [0.0, 0.0, 28.827]], "elements": ["W", "W", "W", "W", "B", "B", "B", "B", "W", "W", "W", "W", "W", "W", "W", "W", "B", "B", "B", "B", "W", "W", "W", "W", "W", "W", "W", "W", "B", "B", "B", "B", "W", "W", "W", "W", "W", "W", "W", "W", "B", "B", "B", "B", "W", "W", "W", "W", "W", "W", "W", "W", "B", "B", "B", "B", "W", "W", "W", "W", "W", "W", "W", "W", "B", "B", "B", "B", "W", "W", "W", "W", "Au", "Au", "Au", "Au", "Au", "Au", "Au", "Au", "Au", "Au", "Au", "Au", "Au", "Au", "Au", "Au", "Au", "Au", "Au", "Au", "Au", "Au", "Au", "Au", "Au", "Au", "Au", "Au", "Au", "Au", "Au", "Au", "Au", "Au", "Au", "Au", "Au", "Au", "Au", "Au"], "positions_angstrom": [[-3.309, 8.253, 5.5], [-7.897, 8.253, 5.5], [2.507, 3.834, 5.5], [-2.08, 3.834, 5.5], [-5.526, 7.701, 5.567], [-10.113, 7.701, 5.567], [0.29, 3.282, 5.567], [-4.297, 3.282, 5.567], [-4.447, 5.588, 5.92], [-5.675, 10.007, 5.92], [-10.263, 10.007, 5.92], [0.141, 5.588, 5.92], [-2.14, 6.293, 7.037], [-6.728, 6.293, 7.037], [-7.956, 10.713, 7.037], [-0.912, 1.873, 7.037], [-6.781, 8.662, 7.468], [-11.368, 8.662, 7.468], [-0.965, 4.243, 7.468], [-5.552, 4.243, 7.468], [-4.476, 8.066, 7.722], [-9.063, 8.066, 7.722], [1.34, 3.646, 7.722], [-3.247, 3.646, 7.722], [-4.463, 5.702, 8.917], [-5.691, 10.122, 8.917], [-10.279, 10.122, 8.917], [0.125, 5.702, 8.917], [-2.171, 5.136, 9.205], [-6.758, 5.136, 9.205], [-7.987, 9.555, 9.205], [-0.942, 0.716, 9.205], [-2.247, 7.495, 9.494], [-6.834, 7.495, 9.494], [-8.063, 11.915, 9.494], [-1.018, 3.076, 9.494], [-4.545, 8.107, 10.737], [-9.134, 8.113, 10.748], [1.264, 3.694, 10.759], [-3.318, 3.684, 10.739], [-3.347, 6.009, 10.939], [-7.943, 6.018, 10.947], [-9.175, 10.439, 10.972], [-2.126, 1.597, 10.985], [-5.668, 5.523, 11.313], [-6.893, 9.937, 11.315], [0.149, 1.095, 11.323], [-1.082, 5.512, 11.329], [-2.381, 7.546, 12.462], [-6.95, 7.546, 12.462], [-8.169, 11.964, 12.474], [-1.139, 3.122, 12.514], [-4.704, 7.05, 12.918], [-5.926, 11.465, 12.914], [1.105, 2.617, 12.897], [-0.138, 7.036, 12.892], [-3.46, 4.986, 13.091], [-4.672, 9.405, 13.096], [-9.249, 9.394, 13.144], [1.157, 4.981, 13.166], [-5.76, 5.527, 14.369], [-6.96, 9.948, 14.385], [0.105, 1.112, 14.422], [-1.2, 5.556, 14.375], [-5.707, 7.86, 14.378], [-6.943, 12.244, 14.404], [0.06, 3.399, 14.443], [-1.184, 7.875, 14.386], [-3.438, 7.422, 14.841], [-7.988, 7.333, 14.83], [-9.258, 11.775, 14.8], [-2.314, 3.097, 14.83], [-12.825, 16.119, 16.718], [-10.618, 14.016, 16.207], [-8.299, 12.873, 17.067], [-6.12, 11.103, 16.96], [-15.386, 18.249, 16.775], [-11.435, 18.535, 16.592], [-9.211, 16.67, 17.064], [-6.8, 15.119, 17.046], [-4.536, 13.454, 16.923], [-13.83, 20.528, 16.682], [-13.354, 18.424, 18.898], [-11.182, 16.62, 19.003], [-8.778, 14.875, 19.12], [-6.358, 13.083, 19.113], [-4.022, 11.317, 18.978], [-15.019, 16.196, 18.792], [-12.816, 14.403, 19.0], [-10.492, 12.737, 19.026], [-8.082, 10.899, 19.092], [-5.683, 9.079, 19.006], [-13.071, 16.428, 21.133], [-10.745, 14.66, 21.133], [-8.418, 12.892, 21.133], [-6.092, 11.124, 21.133], [-15.398, 18.195, 21.133], [-11.392, 18.637, 21.133], [-9.066, 16.87, 21.133], [-6.739, 15.102, 21.133], [-4.413, 13.334, 21.133], [-13.718, 20.405, 21.133], [-13.395, 18.416, 23.183], [-11.068, 16.649, 23.183], [-8.742, 14.881, 23.183], [-6.416, 13.113, 23.183], [-4.089, 11.345, 23.183], [-15.074, 16.207, 23.183], [-12.748, 14.439, 23.183], [-10.421, 12.671, 23.183], [-8.095, 10.903, 23.183], [-5.768, 9.135, 23.183]]}, "work_of_adhesion_is_capped": "The calculated work to part is larger than the metal's own work of cohesion, so the work of adhesion is the latter. The work to part is the interface's, and a margin of under about 0.1 J/m² doesn't settle which would break first.", "run_times": ["search of a film's placings with PET-MAD (112 atoms): 75 s on 16 vCPUs (AMD EPYC).", "r²SCAN+rVV10 relaxation of a slab, 5 runs (40 to 112 atoms): 130 to 604 s each on 16 vCPUs (AMD EPYC, Intel Xeon)."]}